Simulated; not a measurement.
{"step": "Pt(CH3)3(Cp)* → Pt(CH3)2(Cp)* + CH3*", "covered_by": "Cl*, 9 in the cell, or 5.7 a nm²", "abbreviations": {"Cp": "cyclopentadienyl, C5H5"}, "face": "PtSi(011)", "about": "Part of a network of reactions for the thermal atomic layer deposition of PtSi on itself. The slab was cut from the crystal at rev-vdW-DF2's lattice (a = 5.657, b = 3.626, c = 5.967 Å), and is 8.2 Å thick, with its lowest 50% of atoms held and Si outermost. In rev-vdW-DF2 it had the lowest surface energy of 37 endings of 9 low-index faces that aren't polar, each in its smallest cell, at chemical potentials midway between those of the film's equilibria with its two neighbouring solids. In rev-vdW-DF2's tests of this slab with Cl, CO and an adatom, a finer k-mesh than the energies' moved an energy of adsorption by up to 0.02 eV (1.4%), and more held layers by 0.11 eV (9.7%), where the percentages are of those energies' mean size.", "method": "Plane-wave PAW DFT in our DFT code. rev-vdW-DF2 made the structures and vibrations, from starts that learned potentials proposed, and r²SCAN+rVV10, optB88-vdW and RPBE are single points on those structures. optB88-vdW is close kin to rev-vdW-DF2, so their agreement shows little. RPBE has no dispersion, so it binds large fragments too weakly, to the slab and to each other. A star marks what is adsorbed. Energies are electronic, with no zero-point energy unless they say so. PET-MAD ran with D3 dispersion. The slab is Pt48Si48, with its lowest 48 atoms held, in a cell of 1.58 nm² by 30 Å, with a dipole correction. Its k-mesh is 2×2 shifted for structures and 2×2 shifted for energies, which are extrapolated from a Gaussian smearing of 0.2 eV. Each energy had a search for lower electronic states. rev-vdW-DF2's also tested for a magnet, and the other methods have spin only where it found one. In a bond or a structure the slab's atoms are marked (s) and the layer's (l), and z is from the slab's highest atom under the layer alone. Atoms count as bonded within 1.22 times the sum of their covalent radii plus 0.1 Å, and hollows of different stacking aren't told apart. Wavenumbers are with the slab held still, so by the reduced mass the stretch of a bond to one of its atoms is too low, by up to about half where that atom is much the lighter. The layer is held still too, so the stretch of a heavy atom's bond to one of its light atoms can be several times too low. The layer's copies are spectators, and whatever the equation names is added to them. Every structure has that same count, which stay whole on the slab but are arranged anew, and its energy is taken against the layer alone, as its own search arranged it, which needn't be the lowest way. What is added can squeeze the spectators into the rest of a small cell, which can cost more than on a wide face at this coverage. Only a metal atom that is added, bare or in a complex, may bond to spectators, and not if one of its ligands is their like. Any other bond to one counts as another species, and so as another step. Whether such a layer would form, or last at a process's temperature, isn't tested here. Each reactant and product is at its lowest found, in a cell of its own with the whole layer. But Pt(CH3)3(Cp)* was sought by landing the free molecule, so a lower form may lie behind a barrier. A path may pass through such a form, and the values still count from the given one.", "the_layer_alone_in_rev-vdW-DF2": {"copies_by_their_bonds": {"Cl to 1 Si": 8, "Cl to 1 Pt and 1 Si": 1}}, "search": "The learned potential PET-MAD began 18 scans and 40 guesses with the bonds half made, tried tops in 96 further arrangements of the spectators, and refined the lowest. DFT tried 2 of its lowest paths, and a lower one may exist. Moves between sites, of the spectators too, are taken to be faster than the step.", "known_errors": ["Against 15 barriers of small molecules on Ru, Rh, Ir and NiAl, derived from measurements (three are those of functionals that match molecular beams, one of them RPBE), the mean absolute error was 0.41 eV (46% of the mean size) in rev-vdW-DF2, 0.50 (55%) in r²SCAN+rVV10, 0.35 (39%) in optB88-vdW and 0.16 (18%) in RPBE. On average rev-vdW-DF2 put the 7 from the gas 0.56 eV (77%) too low, the 5 splittings on the surface 0.29 eV (31%) too low and the 3 recombinations 0.28 eV (22%) too high. In rev-vdW-DF2, 29 differences between them of over 0.2 eV (0.87 on average) were 58% off, and 86% had the right sign. So rev-vdW-DF2 missed our pass mark (0.2 eV and 25%, with differences under 50% off and 85% right in sign). RPBE met it. Trends between faces are barely tested. No measured case had a halogen, a precursor or a large ligand, or was on Mo or a silicide.", "In all 26 whole reactions that were checked against tabulated enthalpies (of metal halides, carbonyls and RuO₄), all four methods put the way from the gaseous precursor to the film too far uphill, by a mean 1.6 to 1.9 eV a molecule (47% to 57% of the mean size). Their spread doesn't show this error, and how it's shared among the steps is unknown.", "That check is of clean faces. Among spectators only two values were checked, water's binding among O on Ru and CO's barrier to burning among O on Rh (with 0.44 of a layer, against the measured 0.5), and the mean absolute error was 0.18 eV (20% of the mean size) in rev-vdW-DF2, 0.33 (37%) in r²SCAN+rVV10, 0.18 (21%) in optB88-vdW and 0.27 (30%) in RPBE. These are too few for a pass.", "A lower arrangement may exist. A fragment that is no step's reactant has seldom had such a start.", "Of 161 random states and tops on covered faces, a search twice as long from another seed found one lower by over 0.1 eV for 29 (18%), by 1.12 eV at most, and only a higher one for 25. It found one for 1 of the 2 that had none.", "In 14 random cases with no spin in the narrower cells, VASP's r²SCAN+rVV10 gave the saddles' heights over their two ends within 0.008 eV of this program's on average (1.0% of their mean size), and 0.04 eV at worst."], "outcome": "The top is a saddle that was converged on DFT's forces, with a negative curvature along its mode. DFT relaxations from its two sides gave the structures before and after it. Those could stop at 0.05 eV/Å, so either may be a shelf and no true minimum.", "top_above_the_reactants_eV": {"covered": {"rev-vdW-DF2": 1.02, "r²SCAN+rVV10": 1.07, "optB88-vdW": 1.01, "RPBE": 1.66, "range": "0.65 eV, 55% of their mean size (0.06 eV without RPBE)"}, "clean": {"rev-vdW-DF2": 0.38, "r²SCAN+rVV10": 0.42, "optB88-vdW": 0.36, "RPBE": 0.52}}, "top_above_the_free_molecule_eV": {"covered": {"rev-vdW-DF2": 0.6, "r²SCAN+rVV10": 0.58, "optB88-vdW": 0.41, "RPBE": 1.92, "range": "1.51 eV, 172% of their mean size (0.19 eV without RPBE)", "signs": "agree"}, "clean": {"rev-vdW-DF2": -0.45, "r²SCAN+rVV10": -0.64, "optB88-vdW": -0.55, "RPBE": 0.64}}, "rise_of_the_top_from_the_clean_face_eV": {"rev-vdW-DF2": 1.05, "r²SCAN+rVV10": 1.22, "optB88-vdW": 0.96, "RPBE": 1.28, "range": "0.32 eV, 28% of their mean size (0.26 eV without RPBE)", "signs": "agree"}, "rates": {"about": "By transition-state theory, at kT/h over the highest in free energy of the top and the two sides, with no tunnelling, diffusion or count of equivalent paths. Where two fragments meet, a constant is per site, and is to be multiplied by both coverages. The adsorbate's atoms vibrate harmonically on a rigid slab, with imaginary modes and those under 50 cm⁻¹ raised to that, which understates the entropy of what is loosely bound. They leave out the layer's own vibrations and the entropy of its arrangements. The products apart have no energy here, so no rise to them is counted.", "°C": [200, 300, 400], "forward": {"rev-vdW-DF2_zero_point_change_to_the_top_eV": 0.0, "rev-vdW-DF2_prefactor_over_the_top_at_300_°C_per_s": "3.1e+11", "log10_rate_constant_per_s": {"rev-vdW-DF2": [0.6, 2.5, 3.8], "r²SCAN+rVV10": [0.1, 2.1, 3.5], "optB88-vdW": [0.8, 2.6, 4.0], "RPBE": [-6.1, -3.1, -0.9], "range": [6.9, 5.7, 4.9], "range_without_RPBE": [0.7, 0.5, 0.5]}}, "from_the_gas": {"about": "Of an ideal gas that is trapped at every collision, and then either leaves or takes this step, on 15 sites a nm². It assumes a free way to where the path begins, which may be a ready hole in the layer, so the real chance may be orders of magnitude lower.", "collisions_per_site_and_s_at_10_Pa": [4600.0, 4200.0, 3900.0], "log10_chance_per_collision_if_the_way_in_is_free": {"rev-vdW-DF2": [-13.2, -11.9, -11.0], "r²SCAN+rVV10": [-13.0, -11.8, -10.8], "optB88-vdW": [-11.2, -10.2, -9.5], "RPBE": [-27.3, -23.5, -20.8], "range": [16.1, 13.3, 11.3], "range_without_RPBE": [2.0, 1.7, 1.5]}}}, "in_rev-vdW-DF2": {"apart": {"Pt(CH3)3(Cp)*": "it lies clear of the slab"}, "along_the_path": {"before": {"eV_against_the_top_on_the_structures_mesh": -0.97, "parting_Pt1–C6_Å": 2.07, "bonded": "it lies clear of the slab"}, "top": {"eV_against_the_top_on_the_structures_mesh": 0.0, "parting_Pt1–C6_Å": 2.39, "bonded": "C to 1 Si"}, "after": {"eV_against_the_top_on_the_structures_mesh": -0.25, "parting_Pt1–C6_Å": 4.13, "bonded": "C to 1 Si"}}, "at_the_top": {"bonds_to_the_slab_Å": {"C6–Si(s)": [2.14]}, "own_bonds_Å": {"Pt1–C2": 2.08, "Pt1–C6": 2.39, "Pt1–C10": 2.08, "Pt1–C14": 2.38, "Pt1–C16": 2.31, "C14–C16": 1.41, "Pt1–C18": 2.2, "C16–C18": 1.45, "Pt1–C20": 2.3, "C18–C20": 1.45, "Pt1–C22": 2.38, "C14–C22": 1.45, "C20–C22": 1.41}, "bader_charge_e": 0.16, "bader_charges_e": {"Pt1": 0.48, "C2": -0.09, "C6": -0.52, "C10": -0.09, "C14": -0.07, "C16": -0.07, "C18": -0.09, "C20": -0.06, "C22": -0.08}, "work_function_eV": {"the_layer_alone": 5.52, "with_it": 4.25}, "wavenumbers_cm-1": "269i 25 33 54 58 74 90 121 139 167 184 192 215 244 251 257 309 322 336 533 536 556 559 737 783 797 809 812 823 830 839 844 857 860 892 904 940 972 999 1040 1048 1101 1212 1237 1244 1255 1318 1341 1368 1392 1406 1413 1418 1427 1437 2908 2949 2956 3035 3042 3054 3068 3089 3131 3140 3141 3151 3155 3162", "to_the_nearest_spectators_Å": ["H9–Cl(l) 2.58", "H8–Cl(l) 2.71", "H4–Cl(l) 2.84"], "structure_Å": "Pt1 0.00 0.00 3.97; C2 0.95 -1.83 3.69; H3 1.89 -1.87 4.25; H4 1.15 -1.99 2.62; H5 0.27 -2.61 4.05; C6 0.20 0.40 1.62; H7 1.16 -0.05 1.36; H8 0.23 1.43 2.00; H9 -0.64 -0.29 1.78; C10 1.94 0.73 4.12; H11 1.88 1.83 4.15; H12 2.39 0.35 5.04; H13 2.54 0.42 3.26; C14 -2.36 0.18 4.26; H15 -3.07 0.03 3.45; C16 -1.84 -0.82 5.11; H17 -2.08 -1.87 5.07; C18 -0.86 -0.20 5.98; H19 -0.32 -0.69 6.79; C20 -0.88 1.23 5.71; H21 -0.27 1.97 6.21; C22 -1.77 1.45 4.63; H23 -1.97 2.41 4.16; Si(s) -0.84 1.06 -0.13; Cl(l) -1.71 -2.62 1.60; Cl(l) 2.05 3.41 1.61; Cl(l) 3.79 -1.68 1.62"}}, "notes": ["Pt(CH3)3(Cp)* is bound differently on the clean face (C to 1 Si), so the two faces' values are of unlike states.", "In RPBE the reactant lies above the free molecule at this structure, so barriers and rates from that state mean little there."], "doubts": ["Some of these results are doubtful; see the notes after them."], "notes_on_the_results": {"doubts": ["Pt(CH3)3(Cp)*, with the layer, moves an atom of the slab by about 0.78 Å, so it doesn't simply lie on the face as that was cut.", "The top, with the layer, moves an atom of the slab by about 0.76 Å, so it doesn't simply lie on the face as that was cut."]}, "run_times": ["a search for a fragment's layers with the learned potential PET-MAD (120 atoms): 2,849 s on 16 vCPUs (AMD EPYC).", "anneals by molecular dynamics, and relaxations with a learned potential, and not DFT (105 atoms): 107 s on one shared H100.", "relaxations with a learned potential, and not DFT (105 atoms): 1 s on one shared H100.", "rev-vdW-DF2 relaxation of a slab in our DFT code, 3 runs (105 atoms): 108 to 192 s each on 16 vCPUs (AMD EPYC, Intel Xeon).", "rev-vdW-DF2 single point on a slab in our DFT code, with a search for lower electronic states, 4 runs (105 to 128 atoms): 38 to 1,202 s each on 16 vCPUs (AMD EPYC, Intel Xeon).", "a search for a fragment's poses with the learned potential PET-MAD (119 atoms): 1,479 s on 16 vCPUs (Intel Xeon).", "a search for a step's saddles with the learned potential PET-MAD, 2 runs (119 to 128 atoms): 1,792 to 3,345 s each on 16 vCPUs (AMD EPYC, Intel Xeon).", "a search for a fragment's poses among spectators with the learned potential PET-MAD (128 atoms): 4,117 s on 16 vCPUs (Intel Xeon).", "rev-vdW-DF2 search for a saddle and its ends in our DFT code, with the learned potential PET-MAD choosing the steps (128 atoms): 2,181 s on 16 vCPUs (Intel Xeon).", "r²SCAN+rVV10 single point on a slab in our DFT code, with a search for lower electronic states, 2 runs (105 to 128 atoms): 267 to 314 s each on 16 vCPUs (AMD EPYC, Intel Xeon).", "optB88-vdW single point on a slab in our DFT code, with a search for lower electronic states, 2 runs (105 to 128 atoms): 51 to 90 s each on 16 vCPUs (AMD EPYC).", "RPBE single point on a slab in our DFT code, with a search for lower electronic states, 2 runs (105 to 128 atoms): 65 to 135 s each on 16 vCPUs (Intel Xeon).", "rev-vdW-DF2 force constants of an adsorbate by finite differences in our DFT code, 4 runs (128 atoms): 1,368 to 1,522 s each on 16 vCPUs (Intel Xeon)."]}